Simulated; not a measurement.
{"formula": "RbFeHfS3", "space_group": "P-1", "property": "relaxed structure and formation energy", "method": {"name": "r²SCAN", "program": "dft", "known_error": "On compounds other than oxides and halides in our tests, it missed measured formation enthalpies by 0.06 eV per atom and volumes by 1.6% on average. Its competing phases and elements may have used any of our builds. Put on one zero, their energies agreed within 0.13 meV per atom in nine of ten, but about one magnetic run in fifty ended in another state."}, "notes": ["A learned potential took the relaxation's first steps, and DFT finished it. No distortion of lower symmetry was looked for, except any that an order of spins or orbitals brings, so the crystal may be unstable against one.", "The values with spin–orbit coupling rest on a further run, with no atom moved and the spins started along c. All the others leave it out.", "The hull is built from a list of measured and predicted phases of these elements, in the same method. Most of those were relaxed by a learned potential and then loosely by DFT, which in a few left the potential's cell as it was.", "In our tests the cohesive energies of 22 transition metals missed by 0.4 eV per atom on average, and a compound carries its elements' errors in proportion.", "A label such as Rb1 counts that element's sites, in the structure's order.", "Our list of phases has no other structure of this formula, so none was compared.", "Its gap is called direct or indirect in the zone of the magnetic cell, which is twice as large as the crystal's primitive cell and folds its bands.", "r²SCAN's large moments can open a gap in a chalcogenide or pnictide of Fe, Co or Ni that is really a metal, as FeSe is, though a real gap may also be over twice as wide.", "r²SCAN can choose the wrong magnetic order, or give one to a crystal that really has none.", "r²SCAN puts the magnetic metals Cr, Fe and Co too low in energy beside many of their compounds, so this crystal's energy above the hull may be too high."], "caution": "Some of these results are doubtful; see the notes after them.", "structure": {"cell": {"a": 7.439, "b": 8.779, "c": 9.406, "alpha": 113.92, "beta": 90.35, "gamma": 90.2}, "sites": [["Rb", "2i", 0.1229, 0.2755, 0.2529], ["Rb", "2i", 0.3756, 0.7245, 0.7492], ["Fe", "2i", 0.1078, 0.4216, 0.9044], ["Fe", "2i", 0.3645, 0.5933, 0.1069], ["Hf", "2i", 0.1254, 0.8106, 0.3366], ["Hf", "2i", 0.3854, 0.1814, 0.6578], ["S", "2i", 0.1255, 0.7224, 0.042], ["S", "2i", 0.1276, 0.9748, 0.6432], ["S", "2i", 0.1299, 0.3738, 0.6427], ["S", "2i", 0.3733, 0.6254, 0.3644], ["S", "2i", 0.3742, 0.0297, 0.3561], ["S", "2i", 0.3742, 0.3005, 0.9545]], "relaxed_in": "r²SCAN", "before_relaxation": {"source": "a calculated one from the Alexandria database", "space_group": "P2_1/m", "cell": {"a": 8.872, "b": 3.692, "c": 9.436, "beta": 114.19}, "sites": [["Rb", "2e", 0.224, 0.25, 0.2513], ["Fe", "2e", 0.069, 0.25, 0.5973], ["Hf", "2e", 0.6818, 0.25, 0.1621], ["S", "2e", 0.1287, 0.25, 0.8591], ["S", "2e", 0.5303, 0.25, 0.8568], ["S", "2e", 0.7856, 0.25, 0.4541]]}}, "values": {"formation_energy_eV_per_atom": -1.427, "energy_above_hull_meV_per_atom": 6, "cohesive_energy_eV_per_atom": 4.87, "band_gap_eV": 0.38, "gap_is_direct": false, "least_direct_gap_eV": 0.39, "density_g_per_cm3": 4.92, "volume_Å3_per_atom": 23.39, "magnetic_order": "antiferromagnetic", "kind_of_order_is_decided_in_this_method": true, "net_moment_μB_per_formula_unit": 0.0, "formation_energy_with_spin_orbit_eV_per_atom": -1.425, "band_gap_with_spin_orbit_eV": 0.38, "dimensions_of_bonding": 3, "is_polar": false, "nearest_neighbours_Å": {"Fe–S": 2.32, "Hf–S": 2.53, "Rb–S": 3.29}, "neighbours": {"Rb1 and Rb2": "7 S at 3.29 to 3.46 Å", "Fe1": "4 S at 2.32 to 2.43 Å, 2 Fe at 2.40 and 2.67 Å and 2 Hf at 2.91 and 3.20 Å [FeS₄ tetrahedron, angles 104 to 119°]", "Fe2": "4 S (2 at 2.32, 1 at 2.33 and 1 at 2.38 Å), 2 Fe at 2.67 and 2.86 Å and 2 Hf at 2.86 and 2.94 Å [FeS₄ tetrahedron, angles 105 to 115°]", "Hf1 and Hf2": "6 S at 2.53 to 2.65 Å and 2 Fe at 2.86 to 3.20 Å [HfS₆ octahedron, angles 82 to 100°]", "S1 and S6": "3 Fe at 2.32 to 2.43 Å, 1 Hf at 2.55 to 2.56 Å and 2 Rb at 3.33 to 3.46 Å", "S2": "3 Hf (1 at 2.60, 1 at 2.62 and 1 at 2.65 Å) and 2 Rb at 3.31 and 3.32 Å", "S3 and S4": "1 Fe at 2.32 to 2.33 Å, 2 Hf at 2.53 to 2.59 Å and 3 Rb at 3.36 to 3.41 Å", "S5": "3 Hf (1 at 2.55, 1 at 2.60 and 1 at 2.62 Å) and 2 Rb at 3.29 Å"}, "shortest_distances_of_other_pairs_Å": {"Hf–Hf": 3.64, "Rb–Rb": 3.71, "Rb–Fe": 3.92}, "lowest_mixture_of_other_formulas": [{"formula": "RbHf4S8", "space_group": "R-3m", "share_of_atoms": 0.382, "formation_energy_eV_per_atom": -1.839, "structure_is_from": "Alexandria"}, {"formula": "Rb2HfS3", "space_group": "Pnma", "share_of_atoms": 0.294, "formation_energy_eV_per_atom": -1.734, "structure_is_from": "Alexandria"}, {"formula": "RbFe2S3", "space_group": "Cmcm", "share_of_atoms": 0.235, "formation_energy_eV_per_atom": -0.931, "structure_is_from": "the Materials Project"}, {"formula": "Fe", "share_of_atoms": 0.088}], "energy_above_that_mixture_meV_per_atom": 6}, "notes_on_the_results": {"notes": ["The crystal's relaxation began in space group P2_1/m with 12 atoms in the primitive cell, and didn't keep that symmetry.", "Through its 4 S, each Fe shares edges with 2 Fe and 2 Hf, and corners with 2 Fe (Fe–S–Fe 99 to 113°) and 1 Hf. Through its 6 S, each Hf shares edges with 2 Fe and 4 Hf, and a corner with 1 Fe. That count leaves out Rb.", "The formation energy is relative to bcc Rb, ferromagnetic bcc Fe, hcp Hf and orthorhombic S₈.", "The pattern of the opposed spins is in doubt, since the order that was lowest in rougher runs seems to lack a change of structure by which the ground state gained."]}, "run_times": {"relaxation_and_ground_state": ["The learned potential PET-OMat, first guess at the structure, which DFT may not use (12 atoms): 9 s on 4 vCPUs (AMD EPYC).", "r²SCAN single point, 2 runs (12 atoms): 25 s (120 k-points, light settings) and 31 s (40 k-points, spin-polarised) on 4 vCPUs (Intel Xeon).", "r²SCAN single point, 27 runs (spin-polarised): from 14 s (12 atoms, 120 k-points, light settings) to 1.8 min (48 atoms, 48 k-points) on 16 vCPUs, summing to 21 min.", "r²SCAN relaxation, 6 runs (spin-polarised): from 30 s (12 atoms, 72 k-points, 6 steps) to 10 min (48 atoms, 3×3×3 k-mesh, 11 steps) on 16 vCPUs (Intel Xeon), summing to 21 min.", "r²SCAN single point, 3 runs (12 atoms, spin-polarised, light settings): from 25 s to 2.9 min (both of those: 120 k-points) on 16 vCPUs (Intel Xeon), summing to 5.8 min.", "r²SCAN single point with band energies, 3 runs (48 atoms, spin-polarised): from 64 s (12 k-points, bands at 13 k-points) to 6.4 min (48 k-points, bands at 106 k-points) on 16 vCPUs (Intel Xeon), summing to 10 min.", "r²SCAN+SOC single point with band energies (48 atoms, 12 k-points, bands at 13 k-points): 8.4 min on 16 vCPUs (Intel Xeon).", "Together these used 18 vCPU-hours."]}}